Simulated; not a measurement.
{"step": "Nb(CH3)3Cl2* → Nb(CH3)3Cl* + Cl*", "face": "NbSi₂(10-12)", "about": "Part of a network of reactions for the thermal atomic layer deposition of NbSi2 on itself. The slab was cut from the crystal at rev-vdW-DF2's lattice (a = 4.810, c = 6.607 Å), and is 7.6 Å thick, with its lowest 52% of atoms held and Si outermost. In rev-vdW-DF2 it had the lowest surface energy, by only 1 to 3%, of 24 endings of 6 low-index faces that aren't polar, each in its smallest cell, at chemical potentials midway between those of the film's equilibria with its two neighbouring solids. In rev-vdW-DF2's tests of this slab with Cl, CO and an adatom, a finer k-mesh than the energies' moved an energy of adsorption by up to 0.006 eV (0.5%), a wider cell (where the site was the same) by 0.01 eV (1.0%), and more held layers by 0.03 eV (2.5%), where the percentages are of those energies' mean size.", "method": "Plane-wave PAW DFT in our DFT code. rev-vdW-DF2 made the structures and vibrations, from starts that learned potentials proposed, and r²SCAN+rVV10, optB88-vdW and RPBE are single points on those structures. optB88-vdW is close kin to rev-vdW-DF2, so their agreement shows little, and RPBE has no dispersion, so it binds large fragments too weakly. A star marks what is adsorbed. Each fragment is alone in its cell on a clean face, where a film that grows is crowded and rough. Energies are electronic, with no zero-point energy unless they say so. The slab is Nb27Si60, with its lowest 45 atoms held, in a cell of 1.53 nm² by 25 Å, with a dipole correction. Its k-mesh is 2×2 shifted for structures and 3×3 shifted for energies, which are extrapolated from a Gaussian smearing of 0.2 eV. Each energy had a search for lower electronic states. rev-vdW-DF2's also tested for a magnet, and the other methods have spin only where it found one. Wavenumbers are with the slab held still, so by the reduced mass the stretch of a bond to one of its atoms is too low, by up to about half where that atom is much the lighter. Reactants and products are each at their lowest found, and apart, from runs that aren't among those timed here. For a metal complex that any cycle doses, a whole silane, H2, O2, O3 and N2O, that is only among the forms in which it lands from the gas. Free molecules and solids were relaxed in rev-vdW-DF2 too, in cells and meshes of their own, and each method has one cutoff for them and the slab. Atoms count as bonded within 1.22 times the sum of their covalent radii plus 0.1 Å, and hollows of different stacking aren't told apart.", "search": "The learned potential PET-MAD began 18 scans and 40 guesses with the bonds half made, and refined the lowest, which it also tried at 24 other places. Another learned potential climbed from 32 copies of the lowest tops. DFT tried 3 of the lowest paths, and a lower one may exist. Moves between sites and conformers are taken to be faster than the step. One calculator jumped between all these structures, which is the likely cause of any warning on its trajectory's energy.", "known_errors": ["Against 15 barriers of small molecules on Ru, Rh, Ir and NiAl, derived from measurements (three are those of functionals that match molecular beams, one of them RPBE), the mean absolute error was 0.41 eV (46% of the mean size) in rev-vdW-DF2, 0.50 (55%) in r²SCAN+rVV10, 0.35 (39%) in optB88-vdW and 0.16 (18%) in RPBE. On average rev-vdW-DF2 put the 7 from the gas 0.56 eV (77%) too low, the 5 splittings on the surface 0.29 eV (31%) too low and the 3 recombinations 0.28 eV (22%) too high. In rev-vdW-DF2, 29 differences between them of over 0.2 eV (0.87 on average) were 58% off, and 86% had the right sign. So rev-vdW-DF2 missed our pass mark (0.2 eV and 25%, with differences under 50% off and 85% right in sign). RPBE met it. Trends between faces are barely tested. No measured case had a halogen, a precursor or a large ligand, or was on Mo or a silicide.", "In all 26 whole reactions that were checked against tabulated enthalpies (of metal halides, carbonyls and RuO₄), all four methods put the way from the gaseous precursor to the film too far uphill, by a mean 1.6 to 1.9 eV a molecule (47% to 57% of the mean size). Their spread doesn't show this error, and how it's shared among the steps is unknown.", "A random 162 steps were searched again on PET-MAD alone, about three times as hard and from another seed. In rev-vdW-DF2 its top was over 0.1 eV lower (about 14% of a typical barrier) in 24, and that much higher in 11. Only 10 of the lower ones were converged saddles that lead to the products, and those were at most 0.5 eV lower.", "As a test of the program alone, VASP made r²SCAN+rVV10 single points on the same structures for 1099 steps of smaller fragments without spin. Its barriers differed from our DFT code's by a mean 0.004 eV (0.6% of their mean size), and by at most 0.03."], "outcome": "The top is a saddle that was converged on DFT's forces, with a negative curvature along its mode. DFT relaxations from its two sides gave the structures before and after it. Those could stop at 0.05 eV/Å, so either may be a shelf and no true minimum.", "top_above_the_reactants_eV": {"rev-vdW-DF2": 0.26, "r²SCAN+rVV10": 0.27, "optB88-vdW": 0.27, "RPBE": 0.19, "range": "0.08 eV, 32% of their mean size (0.01 eV without RPBE)"}, "top_above_the_free_molecule_eV": {"rev-vdW-DF2": -1.45, "r²SCAN+rVV10": -1.41, "optB88-vdW": -1.3, "RPBE": 0.6, "range": "2.05 eV, 172% of their mean size (0.15 eV without RPBE)", "signs": "differ, but only by RPBE's"}, "reaction_energy_eV": {"rev-vdW-DF2": -0.61, "r²SCAN+rVV10": -0.8, "optB88-vdW": -0.46, "RPBE": -0.93, "range": "0.47 eV, 67% of their mean size (0.34 eV without RPBE)", "signs": "agree"}, "rates": {"about": "By transition-state theory, at kT/h over the highest in free energy of the top and the two sides, with no tunnelling, diffusion or count of equivalent paths. Where two fragments meet, a constant is per site, and is to be multiplied by both coverages. The adsorbate's atoms vibrate harmonically on a rigid slab, with imaginary modes and those under 50 cm⁻¹ raised to that, which understates the entropy of what is loosely bound.", "°C": [200, 300, 400], "forward": {"rev-vdW-DF2_zero_point_change_to_the_top_eV": -0.05, "rev-vdW-DF2_prefactor_over_the_top_at_300_°C_per_s": "1.8e+13", "log10_rate_constant_per_s": {"rev-vdW-DF2": [10.9, 11.4, 11.7], "r²SCAN+rVV10": [10.9, 11.3, 11.7], "optB88-vdW": [10.9, 11.3, 11.6], "RPBE": [11.7, 12.0, 12.3], "range": [0.8, 0.7, 0.7], "range_without_RPBE": [0.0, 0.1, 0.1]}}, "backward": {"rev-vdW-DF2_zero_point_change_to_the_top_eV": 0.03, "rev-vdW-DF2_prefactor_over_the_top_at_300_°C_per_s": "3.2e+12", "log10_rate_constant_per_s": {"rev-vdW-DF2": [2.9, 4.6, 5.8], "r²SCAN+rVV10": [0.8, 2.9, 4.3], "optB88-vdW": [4.4, 5.9, 6.8], "RPBE": [0.3, 2.5, 4.0], "range": [4.1, 3.4, 2.8], "range_without_RPBE": [3.6, 3.0, 2.5]}}, "from_the_gas": {"about": "Of an ideal gas that is trapped at every collision, and then either leaves or takes this step, on 15 sites a nm².", "collisions_per_site_and_s_at_10_Pa": [5600.0, 5100.0, 4700.0], "log10_chance_per_collision": {"rev-vdW-DF2": [0.0, 0.0, 0.0], "r²SCAN+rVV10": [0.0, 0.0, 0.0], "optB88-vdW": [0.0, 0.0, 0.0], "RPBE": [-15.0, -13.7, -12.8], "range": [15.0, 13.7, 12.8], "range_without_RPBE": [0.0, 0.0, 0.0]}}}, "in_rev-vdW-DF2": {"apart": {"Nb(CH3)3Cl2*": "Nb to 3 Nb and 3 Si; C to 1 Si; C to 1 Nb; H to 1 Nb; Cl to 1 Nb (×2)", "Nb(CH3)3Cl*": "Nb to 2 Nb and 5 Si; C to 1 Nb and 1 Si; H to 1 Nb (×2); C to 1 Nb; Cl to 1 Si", "Cl*": "Cl to 1 Nb and 1 Si"}, "along_the_path": {"before": {"eV_against_the_top_on_the_structures_mesh": -0.25, "parting_Nb1–Cl14_Å": 2.6, "bonded": "Nb to 3 Nb and 3 Si; C to 1 Si; C to 1 Nb; H to 1 Nb; Cl to 1 Nb (×2)"}, "top": {"eV_against_the_top_on_the_structures_mesh": 0.0, "parting_Nb1–Cl14_Å": 3.38, "bonded": "Nb to 3 Nb and 3 Si; C to 1 Si; C to 1 Nb; H to 1 Nb; Cl to 1 Nb and 1 Si; Cl to 1 Nb"}, "after": {"eV_against_the_top_on_the_structures_mesh": -0.03, "parting_Nb1–Cl14_Å": 3.79, "bonded": "Nb to 3 Nb and 3 Si; C to 1 Si; C to 1 Nb; H to 1 Nb; Cl to 1 Nb and 1 Si; Cl to 1 Nb"}}, "at_the_top": {"bonds_to_the_slab_Å": {"Nb1–Si(s)": [2.52, 2.55, 3.18], "Nb1–Nb(s)": [3.19, 3.27, 3.5], "C6–Si(s)": [1.95], "C10–Nb(s)": [2.55], "H13–Nb(s)": [2.14], "Cl14–Nb(s)": [2.58], "Cl14–Si(s)": [2.61], "Cl15–Nb(s)": [2.56]}, "own_bonds_Å": {"Nb1–C2": 2.24, "Nb1–C6": 2.59, "Nb1–H9": 2.2, "Nb1–C10": 2.23, "C10–H13": 1.14, "Nb1–Cl15": 2.49}, "bader_charge_e": -1.23, "bader_charges_e": {"Nb1": 1.47, "C2": -0.4, "C6": -0.72, "C10": -0.5, "Cl14": -0.62, "Cl15": -0.59}, "work_function_eV": {"clean": 4.98, "with_it": 4.77}, "d_band_centre_of_the_bonded_atoms_when_clean_eV": 0.62, "largest_move_of_a_slab_atom_Å": 0.33, "wavenumbers_cm-1": "85i 75 81 101 113 128 143 164 202 212 217 232 255 269 287 292 302 353 438 453 477 544 577 678 683 701 733 1149 1234 1258 1272 1344 1378 1383 1387 1402 2474 2791 2901 2919 2960 2988 2995 3013 3032", "structure_Å": "Nb1 0.00 0.00 1.27; C2 -0.25 -0.45 3.44; H3 -1.25 -0.34 3.89; H4 0.03 -1.51 3.49; H5 0.47 0.12 4.05; C6 -2.23 1.29 1.53; H7 -2.19 2.33 1.87; H8 -3.27 0.93 1.47; H9 -1.80 0.67 2.35; C10 0.79 2.07 1.55; H11 1.74 2.10 2.10; H12 -0.03 2.27 2.27; H13 0.75 3.04 0.95; Cl14 -2.80 -1.87 1.36; Cl15 2.36 -0.50 1.90; Si(s) 0.21 -0.31 -1.89; Nb(s) -2.16 -1.41 -1.10; Nb(s) 0.99 2.16 -0.98; Nb(s) 2.45 -0.71 -0.65; Si(s) -1.57 1.26 -0.30; Si(s) 0.20 -2.16 -0.02; Si(s) -4.63 -2.48 -0.40"}}, "notes": ["In RPBE the reactant lies above the free molecule at this structure, so that method's rates here mean little."], "run_times": ["a search for a fragment's poses with the learned potential PET-MAD (102 atoms): 1,352 s on 16 vCPUs (AMD EPYC).", "a search for a step's saddles with the learned potential PET-MAD (102 atoms): 553 s on 16 vCPUs (AMD EPYC).", "rev-vdW-DF2 search for a saddle and its ends in our DFT code, with the learned potential PET-MAD choosing the steps, 2 runs (102 atoms): 494 to 627 s each on 16 vCPUs (AMD EPYC, Intel Xeon).", "rev-vdW-DF2 relaxation of a slab in our DFT code (87 atoms): 33 s on 16 vCPUs (AMD EPYC).", "rev-vdW-DF2 single point on a slab in our DFT code, with a search for lower electronic states, 3 runs (87 to 102 atoms): 16 to 260 s each on 16 vCPUs (AMD EPYC).", "r²SCAN+rVV10 single point on a slab in our DFT code, with a search for lower electronic states, 2 runs (87 to 102 atoms): 89 to 336 s each on 16 vCPUs (AMD EPYC, Intel Xeon).", "optB88-vdW single point on a slab in our DFT code, with a search for lower electronic states, 2 runs (87 to 102 atoms): 48 to 89 s each on 16 vCPUs (AMD EPYC, Intel Xeon).", "RPBE single point on a slab in our DFT code, with a search for lower electronic states, 2 runs (87 to 102 atoms): 24 to 123 s each on 16 vCPUs (AMD EPYC, Intel Xeon).", "searches for saddles and their ends with a learned potential, and not DFT (102 atoms): 30 s on one shared H100.", "rev-vdW-DF2 force constants of an adsorbate by finite differences in our DFT code, 3 runs (102 atoms): 361 to 1,188 s each on 16 vCPUs (AMD EPYC, Intel Xeon)."]}